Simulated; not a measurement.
{"formula": "Na3AuO2", "space_group": "P4_2/mnm", "property": "Seebeck coefficient against doping and temperature", "of": {"carriers": "holes"}, "method": {"name": "Boltzmann equation at a constant relaxation time, on HSE06's bands with spin–orbit coupling, as our own script fitted them to its levels and r²SCAN's", "program": "The DFT code and BoltzTraP2 26.3.1", "known_error": "In our only tests with gaps over 1 eV in r²SCAN, on three oxides and TiCoSb, whose gaps reach 2.2 eV, it fell short of all 14 measured coefficients, typically by a third. Our checks add no k-points between the lines that a note describes, so a value can occasionally be off by several times what they show, above all where many bands cross near an edge, as in a supercell."}, "notes": ["Each mass is that of one parabolic band with as many holes and the same conductivity or Seebeck coefficient.", "The values without an axis are for grains of all orientations side by side.", "While one sign of carrier conducts, the coefficient depends on how the relaxation time changes with energy, and not on its length. The second set of values has scattering in proportion to the density of states, which in doped crystals missed measurements by more, nearly always falling short, and sometimes had the wrong sign.", "Doping only moves the Fermi level in the static crystal's bands, which is crude at 10²¹ per cm³. Phonon drag and polarons are left out, and whether the crystal can be so doped or so heated isn't calculated.", "The remaining notes are on the crystal's structure and ground state.", "In our tests on compounds of Rh, Ir, Pd, Pt or Au with oxygen or a halogen, the gap in r²SCAN was typically 30 to 50% narrower than HSE06's, which may itself be too wide."], "caution": "Some of these results are doubtful; see the notes after them.", "structure": {"cell": {"a": 9.655, "c": 4.566}, "sites": [["Na", "4f", 0.1561, 0.1561, 0], ["Na", "8i", 0.1507, 0.4857, 0], ["Au", "4g", 0.1672, 0.8328, 0], ["O", "8i", 0.0167, 0.6898, 0]], "relaxed_in": "r²SCAN", "starting_structure": "a calculated one from the Materials Project"}, "values": {"net_doping_per_cm3": [1e+18, 1e+19, 1e+20, 1e+21], "seebeck_coefficient_microvolt_per_K": {"300 K": [683, 485, 288, 107], "600 K": [766, 567, 370, 175], "900 K": [807, 608, 410, 213]}, "seebeck_coefficient_with_scattering_by_density_of_states_microvolt_per_K": {"300 K": [626, 428, 232, 48], "600 K": [718, 520, 322, 127], "900 K": [768, 569, 371, 174]}, "seebeck_coefficient_by_axis_microvolt_per_K": {"a": {"300 K": [687, 489, 292, 111], "600 K": [770, 572, 374, 180], "900 K": [810, 612, 414, 216]}, "c": {"300 K": [672, 474, 278, 95], "600 K": [753, 555, 356, 161], "900 K": [796, 598, 399, 202]}}, "conductivity_over_relaxation_time_1e18_per_ohm_m_s": {"300 K": [0.0034, 0.034, 0.33, 2.3], "600 K": [0.0015, 0.015, 0.15, 1.2], "900 K": [0.00093, 0.0093, 0.092, 0.82]}, "conductivity_over_relaxation_time_by_axis_1e18_per_ohm_m_s": {"a": {"300 K": [0.0037, 0.037, 0.36, 2.6], "600 K": [0.0017, 0.017, 0.17, 1.4], "900 K": [0.0011, 0.011, 0.11, 0.96]}, "c": {"300 K": [0.0027, 0.027, 0.26, 1.7], "600 K": [0.0011, 0.011, 0.11, 0.87], "900 K": [0.00064, 0.0064, 0.063, 0.55]}}, "fermi_level_below_the_valence_band_top_eV": {"300 K": [-0.15, -0.09, -0.03, 0.04], "600 K": [-0.38, -0.26, -0.14, -0.01], "900 K": [-0.62, -0.44, -0.26, -0.07]}, "conductivity_mass_in_electron_masses": {"300 K": [8.3, 8.3, 8.6, 12], "600 K": [19, 19, 19, 23], "900 K": [30, 30, 31, 34]}, "seebeck_mass_in_electron_masses": {"300 K": [4.3, 4.3, 4.3, 3.9], "600 K": [4.1, 4.1, 4.1, 3.9], "900 K": [3.8, 3.8, 3.8, 3.6]}, "highest_power_factor_over_relaxation_time_1e10_W_per_m_K2_s": {"300 K": 3.6, "600 K": 3.9, "900 K": 3.7}, "doping_at_that_power_factor_per_cm3": {"300 K": 4e+20, "600 K": 8e+20, "900 K": 1e+21}, "seebeck_coefficient_at_that_power_factor_microvolt_per_K": {"300 K": 185, "600 K": 194, "900 K": 213}, "gap_of_these_bands_eV": 2.92}, "ground_state": {"method": "r²SCAN", "program": "dft", "energy_above_hull_meV_per_atom": 0, "magnetic_order": "none"}, "notes_on_the_results": {"notes": ["The holes are so heavy that they may hop rather than move in bands, which the calculation assumes.", "The bands are r²SCAN's, corrected by a fit to HSE06's own levels at 35 k-points. Near the edges the fit misses a point that is left out of it by about 2 meV, on average.", "The bands have a gap of 2.92 eV, against a gap of 1.97 eV in r²SCAN with spin–orbit coupling.", "Within 0.3 eV of their top, the valence bands have maxima at Γ (one valley), at X (2 valleys, 0.08 eV lower), at Z (one valley, 0.11 eV lower), at M (one valley, 0.19 eV lower) and further off at other points. Valleys with a barrier of under 15 meV between them count as one. Where two bands cross, the interpolation can make the crossing look like a valley.", "The sums count the calculated bands' states within 1.2 eV of the band edges, with BoltzTraP2's limit on the Fermi function's argument (fd._FD_XMAX) set to 60. For the second set, our script finds the mean squared velocity at each energy in bins of 0.005 meV, on up to eight randomly shifted k-meshes.", "BoltzTraP2 interpolated the bands from 217 k-points that symmetry leaves distinct, and misses further points near the edges by about 1 meV. The crystal's lattice planes lie up to 9.7 Å apart, so each k-point near a band edge was put on a line of 12 across the zone, at right angles to those planes. As a check, the sums were repeated with lines of half as many, with other random shifts. That changes the given tables of Seebeck coefficients and conductivities by 1% or less, with a coefficient's size taken as at least 86 μV/K and at most 500.", "The highest power factor is sought among the dopings of 10¹⁷ to 10²¹ per cm³ that give the coefficient the carriers' own sign, and leave the Fermi level within 0.5 eV of the gap. At 900 K it is still rising at one of those limits."]}, "run_times": {"this_property": ["r²SCAN+SOC single point with band energies, 6 runs (24 atoms, 24 k-points): from 8 s (bands at 4 k-points) to 35 s (bands at 58 k-points) on 16 vCPUs, summing to 1.9 min.", "Gaussian-process model of a hybrid's correction to the bands, 3 runs: 1 s each on 4 vCPUs (AMD EPYC), summing to 3 s.", "HSE06+SOC single point with band energies, 4 runs (24 atoms, 8 k-points, light settings): from 77 s (bands at 6 k-points) to 4.0 min (bands at 9 k-points) on 32 vCPUs (Intel Xeon), summing to 10 min.", "r²SCAN+SOC single point with band energies, 3 runs (24 atoms, 24 k-points): from 40 s (bands at 49 k-points) to 59 s (bands at 50 k-points) on 16 vCPUs (Intel Xeon), summing to 2.5 min.", "BoltzTraP2, band interpolation and Boltzmann transport, 2 runs (24 atoms, 12 bands): 16 s (117 irreducible k-points) and 17 s (217 irreducible k-points) on 4 vCPUs (AMD EPYC).", "BoltzTraP2, band interpolation and search for valleys (24 atoms, 12 bands, 74 irreducible k-points): 4 s on 4 vCPUs (AMD EPYC).", "Together these used 6.7 vCPU-hours."]}}